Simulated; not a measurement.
{"formula": "Cr8Rh", "space_group": "I4/mmm", "property": "electric field gradients and quadrupole couplings", "method": {"name": "r²SCAN", "program": "dft", "known_error": "In our tests on 74 crystals, none a known magnet or with a U, 83 quadrupole couplings lay typically 10% from the measured ones, but small ones can be far off, and in four salts with nearly degenerate d orbitals Fe's Mössbauer splittings were mostly 1.6 to 3 times too large."}, "notes": ["The gradients are for atoms at rest. Vzz is the tensor's principal value of largest size. A coupling is the size of eQVzz/h, for the isotope's tabulated quadrupole moment Q (Stone, IAEA, INDC(NDS)-0833, 2021). A site's number counts its element's sites in the structure's order.", "The gradients are those of the magnetic state, whose order, uneven filling of the orbitals or slight distortion can give a site a gradient or an asymmetry that the structure's symmetry forbids. Where it makes a site's atoms differ, the largest is given. An NQR line leaves out the hyperfine field of that order, which would split it.", "The remaining notes are on the crystal's structure and ground state.", "r²SCAN puts the magnetic metals Cr, Fe and Co too low in energy beside many of their compounds, so one that has been made can seem unstable, most of all where that element is among its competing phases.", "r²SCAN can give a metal moments that are too large, or that the real one lacks, and can choose the wrong order.", "r²SCAN's large moments on Cr made several metals' volumes over 5% too large in our tests."], "caution": "Some of these results are doubtful; see the notes after them.", "structure": {"cell": {"a": 8.921, "c": 2.986}, "sites": [["Cr", "8h", 0.3302, 0.3302, 0], ["Cr", "8i", 0.3324, 0, 0], ["Rh", "2a", 0, 0, 0]], "relaxed_in": "r²SCAN", "starting_structure": "a calculated one from the Alexandria database"}, "values": {"sites": {"Cr1": {"Vzz_1e21_V_per_m2": 1.15, "asymmetry": 0.81, "Vzz_axis": "at right angles to c", "isotope": "53Cr", "quadrupole_coupling_size_MHz": 4.17, "highest_NQR_line_MHz": 2.3}, "Cr2": {"Vzz_1e21_V_per_m2": 0.46, "asymmetry": 0.65, "Vzz_axis": "at right angles to c", "isotope": "53Cr", "quadrupole_coupling_size_MHz": 1.68, "highest_NQR_line_MHz": 0.896}, "Rh": {"Vzz_1e21_V_per_m2": 1.1, "asymmetry": 0.0}}}, "ground_state": {"method": "r²SCAN", "program": "dft", "energy_above_hull_meV_per_atom": 54, "magnetic_order": "antiferromagnetic"}, "notes_on_the_results": {"notes": ["At Cr2, a coarser mesh of k-points changes the gradient by 6%.", "By Löwdin's projections, Cr1's d orbitals hold 5.06 electrons, and dxy + dx²−y² − (dxz + dyz)/2 − dz² is −0.02, with z along the axis of Vzz; Cr2's d orbitals hold 5.06 electrons, and dxy + dx²−y² − (dxz + dyz)/2 − dz² is +0.02, with z along the axis of Vzz. These counts move charge from anions to cations, so they compare only between sites with like neighbours, and to about 0.03 electron. A positive imbalance makes Vzz more positive, but uneven p orbitals, which aren't counted, often outweigh it.", "At Rh, a coarser mesh of k-points may change the gradient by up to a quarter, or by 0.04 × 10²¹ V/m² where it is small.", "Where the asymmetry is near 1, Vzz's sign and axis say little."]}, "run_times": {"this_property": ["r²SCAN single point with electric field gradients, 2 runs (18 atoms, spin-polarised): 40 s (352 k-points) and 59 s (750 k-points) on 16 vCPUs (Intel Xeon).", "r²SCAN single point (18 atoms, 352 k-points, spin-polarised): 51 s on 16 vCPUs (Intel Xeon).", "Together these used 40 vCPU-minutes."]}}